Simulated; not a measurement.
{"formula": "C16H13N3O4", "space_group": "P-1", "property": "spin–orbit splittings at the band edges", "method": {"name": "r²SCAN with spin–orbit coupling", "program": "dft", "known_error": "In our tests on 11 semiconductors with no atom heavier than tellurium, r²SCAN's split-off energies were typically 5% under the measured ones (in Carrier and Wei, arXiv:cond-mat/0403409), while its gaps are usually too narrow, and its spin splittings have had only one test against measurement (Sakano et al., arXiv:1205.3005)."}, "notes": ["The bands, and so the gap, were made self-consistent with spin–orbit coupling, with no atom moved.", "The crystal has an inversion, which with time reversal keeps every level twofold, so no band's spins are split.", "Coordinates of k are in the reciprocal axes of the conventional cell."], "caution": "The crystal's structure or ground state is in some doubt; see the notes after the results.", "structure": {"cell": {"a": 8.81, "b": 8.921, "c": 9.414, "alpha": 70.32, "beta": 75.85, "gamma": 75.57}, "sites": [["C", "2i", 0.0142, 0.2788, 0.4357], ["C", "2i", 0.0164, 0.0566, 0.7271], ["C", "2i", 0.076, 0.6547, 0.0539], ["C", "2i", 0.1015, 0.6959, 0.4404], ["C", "2i", 0.1029, 0.8074, 0.2946], ["C", "2i", 0.1329, 0.0352, 0.6023], ["C", "2i", 0.1337, 0.1421, 0.4559], ["C", "2i", 0.2087, 0.6343, 0.1186], ["C", "2i", 0.2304, 0.7763, 0.1607], ["C", "2i", 0.3118, 0.4884, 0.1463], ["C", "2i", 0.3267, 0.3197, 0.6701], ["C", "2i", 0.3596, 0.4522, 0.7208], ["C", "2i", 0.3944, 0.744, 0.1969], ["C", "2i", 0.3717, 0.1535, 0.7817], ["C", "2i", 0.4602, 0.8805, 0.1918], ["C", "2i", 0.4848, 0.5943, 0.2269], ["H", "2i", 0.011, 0.365, 0.3227], ["H", "2i", 0.0185, 0.9663, 0.8378], ["H", "2i", 0.1933, 0.5881, 0.4567], ["H", "2i", 0.2243, 0.1169, 0.3619], ["H", "2i", 0.2185, 0.8859, 0.0632], ["H", "2i", 0.2087, 0.3479, 0.0769], ["H", "2i", 0.2006, 0.3416, 0.6633], ["H", "2i", 0.2663, 0.4797, 0.8143], ["H", "2i", 0.2949, 0.1455, 0.8941], ["H", "2i", 0.3608, 0.5668, 0.6289], ["H", "2i", 0.3852, 0.2527, 0.1438], ["H", "2i", 0.3578, 0.0555, 0.7445], ["H", "2i", 0.3952, 0.3218, 0.5558], ["O", "2i", 0.2678, 0.8102, 0.7598], ["O", "2i", 0.3556, 0.8668, 0.5155], ["O", "2i", 0.3832, 0.0192, 0.1581], ["O", "2i", 0.441, 0.465, 0.2119], ["N", "2i", 0.0374, 0.321, 0.9989], ["N", "2i", 0.2605, 0.8939, 0.6274], ["N", "2i", 0.3039, 0.3557, 0.116]], "relaxed_in": "r²SCAN+rVV10", "starting_structure": "a measured one from the Crystallography Open Database"}, "values": {"r²SCAN_gap_without_the_coupling_eV": 1.73, "r²SCAN_gap_with_the_coupling_eV": 1.73, "valence_top_at": "zone-boundary point k = (0, 0.5, 0)", "conduction_bottom_at": "zone-boundary point k = (0.5, 0.5, 0.5)", "valence_spin_splitting_meV": 0, "valence_spin_splitting_coefficient_α_eV_Å": 0, "conduction_spin_splitting_meV": 0, "conduction_spin_splitting_coefficient_α_eV_Å": 0}, "ground_state": {"method": "r²SCAN+rVV10", "program": "dft", "energy_above_hull_meV_per_atom": 327, "magnetic_order": "none"}, "notes_on_the_results": {"notes": ["Without the coupling, neither edge is a threefold level that lies clear of the other bands, so no split-off energy is given.", "The remaining notes are on the crystal's structure and ground state.", "Its volume ends 7% smaller than in the measured structure from which it began. The calculation leaves out thermal and zero-point expansion.", "In our tests on crystals of molecules, so narrow a gap in r²SCAN+rVV10 was typically 25 to 40% narrower than HSE06's, which may itself be too narrow."]}, "run_times": {"this_property": ["r²SCAN single point, 2 runs (72 atoms): 7 s (18 k-points) and 19 s (72 k-points) on 16 vCPUs (AMD EPYC).", "r²SCAN single point with band energies, 2 runs (72 atoms, 18 k-points): 19 s (bands at 69 k-points) and 21 s (bands at 92 k-points) on 16 vCPUs (AMD EPYC).", "r²SCAN+SOC single point with band energies (72 atoms, 18 k-points, with a search for the band edges over many further k-points): 20 s on 16 vCPUs (AMD EPYC).", "Together these used 23 vCPU-minutes."]}}